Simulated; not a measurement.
{"material": "amorphous Nb₃₅Ta₂₄Ti₁₆Te₂₅ oxide", "family": "optical oxide films and glasses", "design": {"base": "Nb", "second": "Te", "second_percent": 25, "third": "Ti", "third_percent": 16, "fourth": "Ta", "fourth_percent": 24}, "nominal_atomic_percent": {"Nb": 10.62, "O": 69.65, "Ta": 7.28, "Te": 7.59, "Ti": 4.86}, "method": "One cell of this glass, which learned potentials quenched from the melt and DFT then relaxed. One cell's values scatter about the glass's. Springs kept the hot anions from pairing. So fast a quench leaves more disorder than a real glass has, and the composition may really crystallise or unmix. VASP then calculated the cells in r²SCAN+rVV10 at one k-point, without spin. A cell counts as relaxed if no force is over 0.15 eV/Å. A learned potential proposes how the ions follow a strain or a field, and directions in which it slides are pinned. That can leave one cell's modulus a fifth too high. The moduli are Voigt's averages, an upper bound. Neighbours are counted within 1.32 times the cation's usual distance to its three nearest anions, and their means are over the cations. The mean bond length averages each kind of bond's median. The formation energy is from the elements' crystals and molecules, whose runs had their own cutoff and k-meshes, with no correction. The electrons' responses are plain r²SCAN's. The spectrum is of independent electrons on a finer mesh, with the empty bands raised by HSE06's shift. Tauc's line is fitted where α is 30,000 to 200,000 per cm, and no gap is given where it ends well below the cells' lowest transitions. The index is at 633 nm, from ε∞ in a finite field, with that spectrum's dispersion.", "check_against_measurements": {"summary": "Against measurements on dense films and bulk glasses of oxides and oxynitrides, this method's mean error, and its root-mean-square error in a change, were: density 1% low and 5% (45 cases); Young's modulus 18% low and 21% (29 cases); index 1% high and 3% (34 cases); dielectric constant κ 3% low and 37% (76 cases); Tauc gap 13% low and 23% (31 cases, and 1 with no value). Over amorphous materials of all sorts, they were 1% high and 2% for 50 bond lengths, and 1% high and 13% for 53 coordination numbers. No formation energy or thermal conductivity was compared.", "properties": {"density": {"bar": "met", "least_change_taken_as_resolved": "12%"}, "Young's modulus": {"bar": "missed, with an error in a change of 21% (23% among films), against a bar of 11% and 64% for predicting no change", "least_change_taken_as_resolved": "26%"}, "refractive index": {"bar": "missed, with an error in a change of 4.1% among films, against a bar of 3.5% and 19% for predicting no change", "least_change_taken_as_resolved": "7%"}, "dielectric constant κ": {"bar": "missed, with an error in a change of 37% (45% among films), against a bar of 15% and 90% for predicting no change", "least_change_taken_as_resolved": "57%"}, "Tauc gap": {"bar": "missed, with an error in a change of 23%, against a bar of 9% and 39% for predicting no change", "least_change_taken_as_resolved": "26%"}, "mean bond length": {"bar": "missed, with an error in a change of 2.7% among films, against a bar of 2% and 22% for predicting no change", "least_change_taken_as_resolved": "4%"}, "mean coordination number": {"bar": "missed, with an error in a change of 13% (15% among films), against a bar of 10% and 69% for predicting no change", "least_change_taken_as_resolved": "17%"}}}, "atoms_in_the_cell": {"Nb": 10, "O": 69, "Ta": 8, "Te": 7, "Ti": 5}, "density_g_per_cm3": 5.45, "youngs_modulus_gpa": 87.561, "mean_coordination": 5.333, "mean_bond_length_angstrom": 1.959, "formation_energy_ev_per_atom": -2.597, "static_dielectric_constant": 24.613, "refractive_index": 2.185, "tauc_gap_ev": 3.678, "bulk_modulus_gpa": 60.345, "shear_modulus_gpa": 34.797, "electronic_dielectric_constant": 4.521, "hse06_gap_between_levels_at_gamma_ev": 3.842, "failures": [], "structure_from_the_learned_potential": {"cubic_cell_side_angstrom": 11.271, "positions_angstrom": {"Nb": [[3.261, 1.416, 3.623], [9.837, 4.681, 7.736], [6.273, 4.386, 1.628], [3.186, 10.203, 9.93], [1.935, 9.92, 1.56], [8.79, 0.156, 0.406], [7.244, 10.827, 6.272], [0.957, 5.384, 9.886], [10.975, 2.213, 10.656], [11.266, 10.16, 9.236]], "O": [[4.378, 5.726, 5.701], [10.2, 10.928, 1.256], [2.076, 3.136, 7.207], [7.792, 4.356, 0.263], [8.399, 4.944, 8.93], [0.776, 1.933, 0.837], [7.511, 0.109, 1.901], [7.98, 5.213, 2.614], [10.374, 0.447, 9.899], [10.746, 4.007, 1.026], [5.342, 3.34, 6.791], [3.481, 9.314, 0.397], [8.578, 9.718, 5.495], [1.213, 1.825, 9.469], [5.182, 4.78, 3.13], [4.779, 0.245, 2.7], [6.722, 2.619, 2.229], [1.81, 9.655, 8.691], [0.576, 6.812, 10.869], [10.23, 9.512, 7.819], [4.559, 8.466, 5.35], [1.349, 5.321, 5.26], [9.192, 6.398, 11.162], [1.855, 1.298, 5.127], [6.947, 6.996, 5.31], [0.535, 8.744, 1.735], [6.843, 4.5, 5.046], [2.585, 5.589, 9.014], [1.599, 5.394, 2.483], [9.022, 0.436, 6.867], [4.735, 9.394, 9.164], [6.33, 6.295, 0.753], [8.286, 3.015, 7.168], [6.015, 8.828, 0.067], [3.25, 9.078, 2.886], [7.618, 1.298, 4.826], [8.96, 3.553, 4.354], [2.028, 0.171, 2.65], [10.528, 6.522, 1.972], [3.005, 2.627, 2.17], [9.112, 1.972, 0.05], [0.749, 3.115, 3.585], [8.807, 7.408, 3.818], [10.527, 8.97, 10.392], [3.61, 0.654, 9.947], [3.927, 6.711, 10.911], [0.481, 0.257, 7.236], [10.34, 5.367, 4.148], [3.275, 0.566, 7.434], [10.844, 3.837, 9.615], [3.139, 3.356, 4.705], [2.046, 4.339, 11.205], [3.695, 11.008, 4.82], [11.165, 5.852, 8.205], [6.439, 0.95, 7.455], [7.347, 7.508, 9.414], [1.457, 10.521, 11.055], [6.77, 9.547, 7.551], [5.756, 5.231, 9.521], [9.091, 5.651, 6.378], [7.789, 10.516, 10.191], [6.235, 10.646, 4.659], [3.948, 3.194, 9.233], [6.205, 8.677, 2.912], [10.392, 0.926, 4.789], [8.756, 8.622, 1.311], [10.736, 3.32, 6.447], [4.819, 4.059, 0.506], [5.105, 2.14, 4.226]], "Ta": [[6.628, 9.2, 9.537], [4.017, 4.849, 10.193], [8.376, 5.597, 4.536], [1.34, 3.543, 1.85], [6.464, 1.034, 3.247], [5.029, 4.063, 4.94], [1.342, 3.486, 5.509], [9.244, 2.208, 5.507]], "Te": [[4.887, 7.628, 0.999], [10.386, 10.518, 6.065], [0.531, 6.412, 3.678], [5.444, 7.161, 6.377], [8.113, 9.003, 3.084], [2.19, 10.973, 6.195], [6.585, 2.728, 8.041]], "Ti": [[2.729, 2.009, 8.581], [10.373, 7.833, 0.644], [7.444, 5.798, 10.232], [4.65, 9.616, 3.875], [9.332, 5.137, 1.234]]}}, "structure_relaxed_by_dft": {"cubic_cell_side_angstrom": 11.201, "positions_angstrom": {"Nb": [[3.205, 1.41, 3.634], [9.772, 4.654, 7.707], [6.26, 4.323, 1.614], [3.169, 10.174, 9.865], [1.879, 9.893, 1.527], [8.767, 0.15, 0.405], [7.177, 10.766, 6.247], [0.938, 5.382, 9.817], [10.913, 2.209, 10.614], [11.184, 10.135, 9.123]], "O": [[4.349, 5.694, 5.693], [10.177, 10.884, 1.292], [2.068, 3.092, 7.195], [7.76, 4.32, 0.236], [8.346, 4.884, 8.892], [0.804, 1.904, 0.86], [7.455, 0.09, 1.868], [7.934, 5.178, 2.576], [10.262, 0.476, 9.843], [10.744, 3.998, 0.937], [5.334, 3.276, 6.737], [3.424, 9.273, 0.396], [8.521, 9.651, 5.461], [1.222, 1.759, 9.441], [5.158, 4.765, 3.106], [4.716, 0.195, 2.698], [6.677, 2.577, 2.186], [1.778, 9.577, 8.637], [0.611, 6.823, 10.809], [10.139, 9.401, 7.752], [4.498, 8.404, 5.344], [1.326, 5.295, 5.227], [9.158, 6.365, 11.076], [1.827, 1.255, 5.17], [6.883, 6.96, 5.282], [0.506, 8.693, 1.721], [6.819, 4.48, 5.027], [2.554, 5.545, 8.917], [1.599, 5.371, 2.462], [8.969, 0.404, 6.845], [4.687, 9.334, 9.091], [6.323, 6.287, 0.706], [8.232, 2.975, 7.137], [5.962, 8.799, 0.074], [3.178, 9.032, 2.889], [7.542, 1.287, 4.82], [8.92, 3.526, 4.298], [2.002, 0.203, 2.658], [10.474, 6.478, 1.953], [3.067, 2.623, 2.149], [9.068, 1.977, 0.127], [0.81, 3.064, 3.563], [8.743, 7.388, 3.763], [10.426, 8.963, 10.327], [3.644, 0.684, 9.973], [3.929, 6.701, 10.781], [0.45, 0.208, 7.22], [10.282, 5.35, 4.12], [3.243, 0.473, 7.481], [10.802, 3.795, 9.505], [3.129, 3.308, 4.715], [2.08, 4.31, 11.119], [3.682, 10.949, 4.855], [11.074, 5.869, 8.183], [6.395, 0.933, 7.445], [7.334, 7.481, 9.339], [1.413, 10.508, 10.973], [6.69, 9.453, 7.478], [5.731, 5.212, 9.388], [9.031, 5.623, 6.342], [7.726, 10.496, 10.093], [6.205, 10.548, 4.603], [3.999, 3.162, 9.153], [6.133, 8.598, 2.879], [10.306, 0.867, 4.763], [8.678, 8.596, 1.283], [10.667, 3.284, 6.415], [4.799, 4.063, 0.481], [5.081, 2.128, 4.176]], "Ta": [[6.581, 9.165, 9.475], [3.992, 4.832, 10.095], [8.324, 5.588, 4.509], [1.403, 3.515, 1.813], [6.406, 0.984, 3.229], [4.999, 4.04, 4.907], [1.317, 3.468, 5.494], [9.178, 2.191, 5.471]], "Te": [[4.86, 7.569, 0.979], [10.299, 10.406, 6.008], [0.516, 6.408, 3.613], [5.404, 7.123, 6.374], [8.033, 8.969, 3.047], [2.177, 10.853, 6.201], [6.54, 2.71, 8.027]], "Ti": [[2.739, 1.983, 8.554], [10.302, 7.819, 0.606], [7.368, 5.798, 10.159], [4.589, 9.539, 3.849], [9.287, 5.09, 1.197]]}}, "run_times": ["melt and quench on the learned potential PET-MAD-S 1.6 (with VASP's single points, to correct its pressure), 6 runs (99 to 102 atoms): 4,351 to 4,945 s each on 4 vCPUs (Intel Xeon).", "r²SCAN+rVV10 relaxation in VASP, 6 runs (99 to 102 atoms): 612 to 1,989 s each on 16 vCPUs (AMD EPYC).", "r²SCAN response to a field in VASP, 4 runs (99 to 102 atoms): 2,238 to 4,232 s each on 16 vCPUs (AMD EPYC).", "r²SCAN+rVV10 force constants in VASP, 4 runs (99 to 102 atoms): 625 to 738 s each on 16 vCPUs (AMD EPYC, Intel Xeon).", "r²SCAN+rVV10 elastic constants in VASP, 6 runs (99 to 102 atoms): 1,153 to 1,522 s each on 16 vCPUs (AMD EPYC).", "HSE06 levels in VASP, 4 runs (99 to 102 atoms): 243 to 388 s each on 16 vCPUs (AMD EPYC).", "r²SCAN optical spectrum in VASP, 4 runs (99 to 102 atoms): 880 to 1,411 s each on 16 vCPUs (AMD EPYC)."]}